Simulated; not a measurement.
{"formula": "CoAuF6", "space_group": "P-1", "property": "phonon spectrum", "method": {"name": "harmonic phonons by finite displacements in r²SCAN+U+rVV10", "program": "The DFT code for the forces and phonopy 4.13 for the interpolation, with our own scripts for the force constants and sums", "known_error": "In our tests of r²SCAN on magnetic insulators, mostly with a U, the highest optical frequency at Γ, without any longitudinal shift, was typically 1% from the measured one and at worst 35% (17 crystals), and the entropy, which lacks the spins' part, up to 22% too low (4)."}, "notes": ["The force constants are from frozen waves at 8 distinct wavevectors, on a superlattice that is at least 9 Å across.", "The LO–TO splitting is from Born charges and ε∞ found by perturbation theory with PBEsol+U, on the crystal as relaxed in PBEsol+U, with a U of 3.32 eV on Co, so the longitudinal modes and the highest frequency are less sure than the rest.", "The optical frequencies at Γ are without the shift of the longitudinal modes.", "The sums over the modes are given whether or not the crystal survives to each temperature, and leave out anharmonicity, thermal expansion and the spins' part.", "An instability between the calculated wavevectors could be missed, as could a weak one to a uniform strain.", "The Debye temperature is that of a Debye spectrum with the same mean frequency, and can lie far from the usual one, which rests on the sound waves.", "The dispersion's lines are in the reciprocal axes of the conventional cell, and run from Γ up to the wave that doubles the primitive cell. A point with * is interpolated, which is least sure for the lowest branches, and can make a real mode imaginary. At ζ = 0 the longitudinal modes have their shift for that direction. On a superlattice under 10 Å across, a low mode with * can be off by half or more, as one was in our test of HfVGe. Here the interpolation may well make the lowest modes too soft.", "Wavevectors q are in the reciprocal axes of the conventional cell.", "The values leave out spin–orbit coupling.", "The remaining notes are on the crystal's structure and ground state.", "In our tests on five chlorides and bromides, the gap in r²SCAN with a U was up to 1.5 eV too narrow. We have tested no fluoride, whose gap may be several eV too narrow.", "r²SCAN+U+rVV10 can choose the wrong magnetic order, or give one to a crystal that really has none."], "caution": "Some of these results are doubtful; see the notes after them.", "structure": {"cell": {"a": 4.855, "b": 5.247, "c": 5.343, "alpha": 111.47, "beta": 91.17, "gamma": 121.39}, "sites": [["Co", "1a", 0, 0, 0], ["Au", "1f", 0.5, 0, 0.5], ["F", "2i", 0.081, 0.8152, 0.2465], ["F", "2i", 0.2455, 0.8499, 0.7507], ["F", "2i", 0.3731, 0.3923, 0.2036]], "relaxed_in": "r²SCAN+U+rVV10 (U = 2.3 eV on Co)", "starting_structure": "a calculated one from the Alexandria database"}, "values": {"has_imaginary_modes": false, "highest_frequency_cm-1": 730, "optical_frequencies_at_gamma_cm-1": [94, 110, 143, 144, 168, 190, 202, 212, 218, 231, 234, 253, 300, 346, 364, 532, 543, 565, 577, 611, 680], "highest_longitudinal_frequency_at_gamma_cm-1": 730, "frequencies_at_zone_boundary_cm-1": {"q = (0, 1/2, 0)": [26, 33, 75, 84, 96, 124, 158, 168, 172, 208, 220, 224, 228, 241, 246, 303, 344, 370, 532, 564, 567, 581, 605, 710], "q = (1/2, 0, 0)": [46, 62, 80, 100, 118, 120, 133, 141, 179, 186, 215, 219, 233, 249, 314, 316, 328, 347, 532, 543, 570, 576, 640, 719], "q = (0, 1/2, 1/2)": [52, 74, 90, 101, 104, 126, 139, 155, 167, 188, 210, 214, 227, 270, 298, 315, 341, 344, 536, 547, 574, 575, 635, 703], "q = (0, 0, 1/2)": [61, 65, 88, 88, 99, 119, 146, 165, 172, 186, 212, 217, 223, 266, 307, 318, 336, 340, 537, 554, 571, 571, 639, 711], "q = (1/2, 1/2, 0)": [68, 79, 82, 83, 97, 132, 140, 165, 175, 183, 208, 226, 237, 249, 320, 322, 346, 347, 532, 556, 571, 574, 631, 685], "q = (1/2, 1/2, 1/2)": [68, 70, 74, 83, 115, 126, 137, 171, 171, 189, 204, 206, 244, 258, 266, 296, 349, 366, 530, 567, 570, 581, 604, 694], "q = (1/2, 0, 1/2)": [68, 71, 74, 75, 120, 128, 151, 162, 167, 196, 198, 206, 241, 251, 264, 303, 350, 365, 524, 569, 574, 582, 607, 694]}, "dispersion_cm-1": {"(ζ, 0, 0)": {"ζ = 0": [0, 0, 0, 94, 110, 143, 146, 168, 190, 208, 213, 227, 232, 234, 253, 300, 349, 365, 532, 543, 569, 606, 611, 715], "ζ = 1/8*": [12, 29, 32, 95, 110, 142, 144, 164, 185, 209, 211, 222, 226, 242, 266, 302, 347, 363, 531, 543, 569, 598, 620, 715], "ζ = 1/4*": [27, 55, 60, 92, 107, 135, 143, 154, 178, 199, 211, 219, 228, 247, 285, 309, 341, 357, 531, 544, 570, 588, 630, 716], "ζ = 3/8*": [40, 65, 76, 93, 108, 133, 135, 144, 177, 190, 214, 219, 232, 249, 302, 317, 333, 350, 532, 544, 570, 580, 637, 718], "ζ = 1/2": [46, 62, 80, 100, 118, 120, 133, 141, 179, 186, 215, 219, 233, 249, 314, 316, 328, 347, 532, 543, 570, 576, 640, 719]}, "(0, ζ, 0)": {"ζ = 0": [0, 0, 0, 94, 111, 143, 146, 172, 190, 203, 213, 223, 233, 234, 253, 300, 346, 366, 532, 543, 566, 579, 611, 727], "ζ = 1/8*": [18, 22, 34, 94, 109, 142, 147, 170, 188, 204, 213, 223, 232, 235, 252, 300, 346, 366, 532, 543, 566, 579, 612, 725], "ζ = 1/4*": [28, 35, 58, 91, 104, 135, 154, 165, 184, 206, 215, 224, 230, 237, 251, 301, 346, 367, 532, 547, 567, 579, 611, 720], "ζ = 3/8*": [28, 36, 71, 87, 98, 128, 159, 164, 177, 208, 217, 225, 228, 239, 248, 303, 345, 369, 532, 557, 568, 580, 607, 714], "ζ = 1/2": [26, 33, 75, 84, 96, 124, 158, 168, 172, 208, 220, 224, 228, 241, 246, 303, 344, 370, 532, 564, 567, 581, 605, 710]}, "(0, 0, ζ)": {"ζ = 0": [0, 0, 0, 94, 118, 143, 145, 168, 190, 209, 217, 224, 234, 247, 253, 300, 350, 368, 532, 543, 573, 609, 611, 701], "ζ = 1/8*": [17, 24, 34, 96, 118, 128, 156, 164, 186, 209, 216, 218, 235, 247, 262, 304, 348, 366, 533, 544, 573, 597, 622, 702], "ζ = 1/4*": [34, 44, 63, 99, 110, 120, 154, 165, 178, 204, 210, 218, 229, 256, 277, 313, 340, 360, 534, 547, 572, 586, 631, 706], "ζ = 3/8*": [50, 60, 82, 94, 100, 120, 147, 168, 171, 192, 211, 218, 225, 263, 294, 325, 329, 350, 536, 552, 571, 576, 637, 710], "ζ = 1/2": [61, 65, 88, 88, 99, 119, 146, 165, 172, 186, 212, 217, 223, 266, 307, 318, 336, 340, 537, 554, 571, 571, 639, 711]}}, "density_of_states": {"bin_width_cm-1": 40, "percent_of_modes": [2, 9, 10, 10, 10, 13, 6, 5, 7, 2, 0, 0, 0, 7, 9, 4, 0, 4, 0]}, "mean_frequency_cm-1": 290, "mean_frequency_by_element_cm-1": {"Co": 259, "Au": 149, "F": 318}, "debye_temperature_of_the_mean_frequency_K": 556, "widest_gap_cm-1": 138, "branch_groups": [{"branches": 18, "range_cm-1": [0, 383], "kinetic_energy_percent": {"F": 71, "Au": 15, "Co": 14}}, {"branches": 5, "range_cm-1": [521, 640], "kinetic_energy_percent": {"F": 94}}, {"branches": 1, "range_cm-1": [680, 730], "kinetic_energy_percent": {"F": 62, "Co": 38}}], "zero_point_energy_meV_per_atom": 53.9, "vibrational_free_energy_meV_per_atom": {"50 K": 53, "100 K": 51, "200 K": 37, "298 K": 14, "600 K": -93, "1000 K": -291}, "vibrational_entropy_J_per_K_mol_atoms": {"50 K": 2.8, "100 K": 8.2, "200 K": 18.1, "298 K": 25.7, "600 K": 41.3, "1000 K": 53.6}, "isochoric_heat_capacity_J_per_K_mol_atoms": {"50 K": 5.0, "100 K": 10.9, "200 K": 17.4, "298 K": 20.5, "600 K": 23.6, "1000 K": 24.4}, "isochoric_specific_heat_at_298_K_J_per_g_K": 0.444, "mean_on_site_force_constant_N_per_m": {"Co": 360, "Au": 543, "F": 154}, "rms_displacement_along_one_axis_at_298_K_Å": null, "rms_displacement_along_one_axis_at_0_K_Å": null, "rms_displacement_by_axis_at_298_K_Å": null}, "ground_state": {"method": "r²SCAN+U+rVV10", "program": "dft", "energy_above_hull_meV_per_atom": 14, "magnetic_order": "antiferromagnetic"}, "notes_on_the_results": {"notes": ["No mode is imaginary at the wavevectors that were calculated. Between them the interpolation dips to 9i cm⁻¹ in a few modes, which is probably its own error. Calculated directly at q = (1/8, 0, −1/8), where it gave 5i, the lowest mode is 12 cm⁻¹.", "The zone's boundary is listed only where a wave doubles the cell. The softest mode there has 57% of its kinetic energy on Au, 27% on F and 16% on Co.", "The displacements are unsettled and may be far off, and the sums at 50 to 200 K are less sure than the rest, since they rest on the longest waves, which the interpolation makes too soft.", "The forces are those of its calculated antiferromagnetic order at 0 K."]}, "run_times": {"this_property": ["r²SCAN+U+rVV10 single point, 137 runs (spin-polarised): from 20 s (16 atoms, 144 k-points) to 7.8 min (128 atoms, 18 k-points) on 16 vCPUs (AMD EPYC), summing to 2.9 h.", "PBEsol+U single point, 4 runs (16 atoms, spin-polarised): from 7 s (24 k-points, light settings) to 21 s (60 k-points) on 4 vCPUs (AMD EPYC), summing to 51 s.", "PBEsol+U search for the lowest filling of the orbitals, 2 runs (16 atoms, spin-polarised, light settings): 6 s (12 k-points) and 8 s (18 k-points) on 4 vCPUs (AMD EPYC).", "PBEsol+U relaxation, 3 runs (16 atoms, spin-polarised): from 10 s (50 k-points, 2 steps) to 23 s (60 k-points, 11 steps) on 16 vCPUs (AMD EPYC), summing to 49 s.", "PBEsol+U single point with band energies, 2 runs (16 atoms, 168 k-points, spin-polarised): 11 s (bands at 52 k-points) and 24 s (bands at 145 k-points) on 16 vCPUs (AMD EPYC).", "PBEsol+U DFPT permittivity and Born charges with their ground state (16 atoms, 108 k-points, further k-points of its own for the field's response, spin-polarised): 61 s on 16 vCPUs (AMD EPYC).", "phonopy, phonon spectrum and thermal properties from given force constants (8 atoms): 5 s on 4 vCPUs (AMD EPYC).", "phonopy, phonon density of states from given force constants (8 atoms): 3 s on 4 vCPUs (AMD EPYC).", "phonopy, phonon dispersion from given force constants (8 atoms): 2 s on 4 vCPUs (AMD EPYC).", "Together these used 47 vCPU-hours."]}}